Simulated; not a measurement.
{"formula": "KBa2CeF8", "space_group": "I-4m2", "property": "orbital make-up of the electronic states", "method": {"name": "r²SCAN+U (U = 1 eV on Ce), with Löwdin's projections of the states", "program": "dft", "known_error": "We haven't tested it with a U on an f shell, and without a U another choice of orbitals often changes a share by 10 to 60% of itself, and typically moves a centre by 0.1 eV, or by 0.3 for an early metal's d and 0.7 for a metal's p."}, "notes": ["The DFT code projects the states on free atoms' orbitals, made orthogonal by Löwdin's method, and our own script averages over energy, so counts and shares are approximate.", "A shell's centre is the mean energy of the middle 80% of its filled states, over all its element's atoms, and its marks are the means around their 10% and 90% points. Its count includes its share of the bonds, so a formally empty shell has one too.", "What a shell has below the lowest energy that is counted, as in the 2s bands of N, O and F, is left out, so its count can be short.", "Energies are from the valence-band top, and states are counted down to −12 eV, or −17 for K 3p and Ba 5p. A shell may have gaps between its marks, so its centre is a mean and needn't be a level. Weight in a distant band can pull a mark far out, and the centre too.", "The U lowers the filled states of the shell that it acts on and raises the empty ones, so these figures depend on its size.", "The shares of the highest filled and the lowest empty state are means over any states that are degenerate with them. Those within 0.3 eV can differ, since a flatter band nearby can outweigh that state.", "Most metals' empty p shells aren't projected on, so their neighbours' counts and shares take in part of that weight.", "The empty d shell of Ba is projected on for the shares, and not for the counts.", "The d shells of Ba and Ce are wide enough to take in part of the neighbours' states, so their weight in the filled states can be too high.", "These states are calculated without spin–orbit coupling, which would split Ba 5p and Ce 4f.", "The remaining notes are on the crystal's structure and ground state.", "In our tests on UO₂, CeO₂ and CeF₃, the gap in r²SCAN+U was about 1 to 3 eV too narrow (against the measured gaps in Chen and Kaltsoyannis, J. Phys. Chem. C 126, 11426, 2022; Lukens et al., Chemical Science, 2023; and Itoh et al., Journal of Luminescence, 2009).", "r²SCAN+U can choose the wrong magnetic order, or give one to a crystal that really has none."], "caution": "The crystal's structure or ground state is in some doubt; see the notes after the results.", "values": {"filled_shells": {"K 3p": {"electrons_per_atom": 6.0, "centre_eV": -13.27, "lower_mark_eV": -13.3, "upper_mark_eV": -13.2}, "Ba 5p": {"electrons_per_atom": 5.9, "centre_eV": -12.41, "lower_mark_eV": -12.5, "upper_mark_eV": -10.9}, "Ce 5d": {"electrons_per_atom": 0.9, "centre_eV": -5.82, "lower_mark_eV": -6.0, "upper_mark_eV": -5.3}, "Ce 4f": {"electrons_per_atom": 1.2, "centre_eV": -0.37, "lower_mark_eV": -4.4, "upper_mark_eV": 0.0}, "F 2p": {"electrons_per_atom": 5.6, "centre_eV": -5.07, "lower_mark_eV": -5.9, "upper_mark_eV": -4.5}}, "shares_within_0.3_eV_of_the_valence_band_top_percent": {"Ce 4f": 98, "F 2p": 2}, "shares_within_0.3_eV_of_the_conduction_band_bottom_percent": {"Ce 4f": 98, "F 2p": 2}, "shares_of_the_highest_filled_state_percent": {"Ce 4f": 98, "F 2p": 2}, "shares_of_the_lowest_empty_state_percent": {"Ce 4f": 99, "F 2p": 1}, "other_spins_edge_below_the_valence_band_top_eV": 4.32, "other_spins_edge_above_the_conduction_band_bottom_eV": 0.84, "top_and_bottom_have_opposite_spins": false}, "structure": {"cell": {"a": 6.026, "c": 12.124}, "sites": [["K", "2a", 0, 0, 0], ["Ba", "2b", 0, 0, 0.5], ["Ba", "2c", 0, 0.5, 0.25], ["Ce", "2d", 0, 0.5, 0.75], ["F", "16j", 0.2299, 0.2626, 0.6347]], "relaxed_in": "r²SCAN+U (U = 1 eV on Ce)", "starting_structure": "a calculated one from the Alexandria database"}, "ground_state": {"method": "r²SCAN+U", "program": "dft", "energy_above_hull_meV_per_atom": 15, "magnetic_order": "ferromagnetic", "kind_of_order_is_decided_in_this_method": false}, "notes_on_the_results": {"notes": ["The highest energy at which K 3p holds most of the states is −13.21 eV, and the next band begins 0.60 eV above that. The highest energy at which Ba 5p holds most of the states is −12.21 eV, and the next band begins 6.00 eV above that.", "The remaining notes are on the crystal's structure and ground state.", "The magnetic order is undecided, since the lowest states are too close to rank with confidence.", "An order of the f orbitals strains the crystal by up to 0.4% and shifts atoms by up to 0.02 Å, which is averaged out in the structure that is given.", "The electrons with a U may settle in several states, and this is the lowest that a search found in this cell."]}, "run_times": {"this_property": ["r²SCAN+U single point with density of states, 2 runs (12 atoms, 5×5×5 k-mesh, 11×11×11 k-mesh for the density of states, spin-polarised): 56 s to 2.6 min each on 16 vCPUs.", "Of these, the runs added for the analysis of the shells (methods run: r²SCAN+U) used 15 vCPU-minutes.", "Of these, the runs added for the analysis of the band edges (methods run: r²SCAN+U) used 41 vCPU-minutes.", "A calculation may also rest on runs that weren't added for it."]}}